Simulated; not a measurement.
{"formula": "Sr4ZnGa", "space_group": "P-1", "property": "magnetic ground state among collinear orders", "method": {"name": "r²SCAN", "program": "dft", "known_error": "On metals with no moment on V to Ni or in an f shell in our tests, it told rightly whether a magnet has a net moment or is an antiferromagnet in 4 of 7, gave moments to 7 of 18 that have no magnetic order, and made weak magnets' moments several times too large. Its competing phases and elements may have used any of our builds. Put on one zero, their energies agreed within 0.13 meV per atom in nine of ten, but about one magnetic run in fifty ended in another state."}, "notes": ["The moments are spins alone, and a site's is that within a sphere whose radius is about 0.4 of its atom's shortest bond.", "r²SCAN can give a metal moments that are too large, or that the real one lacks, and can choose the wrong order."], "caution": "Some of these results are doubtful; see the notes after them.", "values": {"magnetic_order": "antiferromagnetic", "kind_of_order_is_decided_in_this_method": true, "net_moment_μB_per_formula_unit": 0.0, "site_moments_μB": {"Zn": [0.08, -0.08], "Ga": [0.08, -0.08]}, "list_of_orders": [{"order": "parallel spins (0.2 μB on Zn)", "energy_meV_per_magnetic_atom": 0}, {"order": "spins opposed in half of the Zn–Zn pairs at 3.71 Å (0.2 μB on Zn)", "energy_meV_per_magnetic_atom": 2.3}, {"order": "spins opposed in half of the Zn–Zn pairs at 3.71 Å, all of the Ga–Zn pairs at 4.72 Å and half of the Ga–Ga pairs at 5.48 Å", "energy_meV_per_magnetic_atom": 11.2}, {"order": "spins opposed in all of the Zn–Zn pairs at 3.71 Å", "energy_meV_per_magnetic_atom": 20}]}, "structure": {"cell": {"a": 7.172, "b": 8.595, "c": 8.659, "alpha": 111.07, "beta": 98.04, "gamma": 105}, "sites": [["Sr", "2i", 0.0122, 0.3466, 0.2634], ["Sr", "2i", 0.2012, 0.8771, 0.3292], ["Sr", "2i", 0.3708, 0.1511, 0.9558], ["Sr", "2i", 0.4113, 0.4092, 0.6686], ["Zn", "2i", 0.1794, 0.4942, 0.9931], ["Ga", "2i", 0.4077, 0.7868, 0.6496]], "relaxed_in": "r²SCAN", "starting_structure": "a calculated one from the Alexandria database"}, "ground_state": {"method": "r²SCAN", "program": "dft", "energy_above_hull_meV_per_atom": 41}, "notes_on_the_results": {"notes": ["By their coarse meshes of k-points, the list's energies can be several meV off.", "The crystal's relaxation began in space group C2/c with 12 atoms in the primitive cell, and didn't keep that symmetry.", "Another structure of this formula, one from Alexandria in space group P4/mmm, lies 22 meV per atom below the crystal.", "Spins are opposed in all of the Zn–Zn pairs at 2.62 Å. The spins form (1 −1 1) layers 1.8 to 3.3 Å apart, two up and two down.", "This is the lowest state found from ten collinear starts. The list's distances and energies, per Zn, are from rougher runs with fewer k-points, on the structure relaxed from parallel spins. The order that ends lowest has half of Zn–Zn at 3.71 Å, half of Ga–Zn at 4.72 Å and half of Ga–Ga at 5.48 Å opposed. With the two compared states relaxed and with the full k-points, this state lies 35 meV per Zn below parallel spins. The list leaves out further states, from +13.8 up.", "This order ends lower than any in the list, after a relaxation that strains the crystal by up to 8.0% and shifts atoms by up to 0.50 Å."]}}